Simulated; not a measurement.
{"formula": "Mn6GeSi", "space_group": "P4/mmm", "property": "orbital make-up of the electronic states", "method": {"name": "r²SCAN, with Löwdin's projections of the states", "program": "our DFT code", "known_error": "In our tests on 61 crystals, our DFT code and VASP agreed within 0.05 eV on a centre and 1 point on a share nine times in ten, but another choice of orbitals often changes a share by 10 to 60% of itself, and typically moves a centre by 0.1 eV, or by 0.3 for an early metal's d and 0.7 for a metal's p."}, "notes": ["Our DFT code projects the states on free atoms' orbitals, made orthogonal by Löwdin's method, and our own script averages over energy, so counts and shares are approximate.", "A shell's centre is the mean energy of the middle 80% of its filled states, over all its element's atoms, and its marks are the means around their 10% and 90% points. Its count includes its share of the bonds, so a formally empty shell has one too.", "Energies are from the Fermi level, and states are counted down to −12 eV, or −17 for Ge 4s, Ge 4p and Si 3p. A shell may have gaps between its marks, so its centre is a mean and needn't be a level. Weight in a distant band can pull a mark far out, and the centre too.", "Densities of states are of both spins, and are converged to about 5%, except beside narrow peaks and in dips. Those at the Fermi level are averaged over about 0.1 eV, so beside a steep edge they take in its tail.", "The rest of the states lies in shells that aren't named, such as most elements' outer s, or in no orbital, as between the atoms. Most metals' empty p shells aren't projected on, so their neighbours' counts and shares take in part of that weight.", "The remaining notes are on the crystal's structure and ground state.", "r²SCAN can give a metal moments that are too large, or that the real one lacks, and can choose the wrong order.", "r²SCAN's large moments on Mn made several metals' volumes over 5% too large in our tests."], "caution": "The crystal's structure or ground state is in some doubt; see the notes after the results.", "structure": {"cell": {"a": 3.724, "c": 7.17}, "sites": [["Mn", "1a", 0, 0, 0], ["Mn", "1d", 0.5, 0.5, 0.5], ["Mn", "4i", 0, 0.5, 0.2438], ["Ge", "1b", 0, 0, 0.5], ["Si", "1c", 0.5, 0.5, 0]], "relaxed_in": "r²SCAN", "starting_structure": "a calculated one from the Open Quantum Materials Database"}, "values": {"filled_shells": {"Mn 3d": {"electrons_per_atom": 5.8, "centre_eV": -2.76, "lower_mark_eV": -4.8, "upper_mark_eV": -0.9}, "Ge 4s": {"electrons_per_atom": 1.5, "centre_eV": -10.01, "lower_mark_eV": -11.4, "upper_mark_eV": -4.5}, "Ge 4p": {"electrons_per_atom": 3.4, "centre_eV": -4.36, "lower_mark_eV": -6.6, "upper_mark_eV": -1.4}, "Si 3p": {"electrons_per_atom": 3.3, "centre_eV": -4.43, "lower_mark_eV": -6.6, "upper_mark_eV": -1.5}}, "states_at_the_fermi_level_per_eV_per_atom": 0.43, "mean_states_per_eV_per_atom_in_ranges_from_the_fermi_level": {"−1.5 to 0 eV": 0.67, "−0.3 to 0 eV": 0.43, "0 to 0.3 eV": 0.5, "0 to 1.5 eV": 0.85}, "shares_at_the_fermi_level_percent": {"Mn 3d": 87, "Ge 4p": 3, "Si 3p": 3, "the rest": 8}, "states_at_the_fermi_level_per_eV_per_atom_of_its_element": {"Mn 3d": 0.5, "Ge 4s": 0.002, "Ge 4p": 0.095, "Si 3p": 0.088}}, "ground_state": {"method": "r²SCAN", "program": "our DFT code", "energy_above_hull_meV_per_atom": 0, "magnetic_order": "ferrimagnetic"}, "notes_on_the_results": {"notes": ["Within 1.5 eV of the Fermi level the density of states, per eV and atom and averaged over about 0.1 eV, is highest (1.64) at the upper end of that range. Within 1.5 eV of the Fermi level it is lowest (0.42) at −0.15 eV.", "The remaining notes are on the crystal's structure and ground state.", "The crystal's relaxation moved far from the starting structure."]}, "run_times": {"this_property": ["Our DFT code, r²SCAN single point with density of states (8 atoms, 500 k-points, 2,916-point k-mesh for the density of states, spin-polarised): 30 s on 16 vCPUs (AMD EPYC)."]}}